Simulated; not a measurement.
{"series": "Knocking H, kicked with any ligands of its own, off Si(110), with one H on each top Si atom, along the normal, after a modification (4 in the cell, or 3.2 per nm²)", "what_changes": "the modifier, and with it the site", "about": "These values are gathered from the members' own records, and the series may have further members that aren't given here. A pair of members is compared in the methods that have both. The methods disagree on it if two put it in opposite orders, each by more than any stated margin, and it's otherwise too close to tell if one is within that margin. Signs are counted likewise. A percentage is null where the mean size is within the margin. Agreement between methods doesn't show that they're right.", "quantities": [{"quantity": "the least kick that takes it off, in eV", "methods_and_checks": ["Molecular dynamics in r²SCAN in VASP, on few k-points, with each threshold found to within 3%. Where surfaces are compared, each has one site, chosen for its few bonds to the host, and beside a foreign atom if any is. It needn't be the easiest site. A group's atoms all get the same velocity, and the threshold for a recoil of just one of them could be quite different. A sample was searched again in other functionals. Three thresholds in r²SCAN were checked against electron-beam damage. A threshold's largest part is the energy to free an atom, which was checked by 24 elements' cohesive energies, without zero-point or spin–orbit terms. In r²SCAN those are a mean of 0.36 eV (6%) off, and the differences between elements 0.51 eV (25%), of which 94% have the right sign. The three thresholds meet the marks that were set beforehand, but those differences miss theirs, of 20%, so a comparison between elemental solids is rough."], "members": [{"member": "added H: H from atom 84, with 1 bond to Si", "r²SCAN": 4.21}, {"member": "added HCl: H from atom 68, with 1 bond to Si", "r²SCAN": 4.06}, {"member": "added HF: H from atom 88, with 1 bond to Si", "r²SCAN": 4.25}]}, {"quantity": "the frozen removal energy, in eV", "methods_and_checks": ["In VASP, on few k-points. The energy to take the kicked atoms far away with every atom frozen, theirs and the slab's, as single points on the r²SCAN structure. The slab and the free atoms are each neutral, and each the lowest that a few starting spins led to. The other methods start from r²SCAN's electronic states, and only rVV10 has long-range dispersion. Nothing relaxes, so it's more than a desorption energy. It can't be measured."], "members": [{"member": "added H: H from atom 84, with 1 bond to Si", "r²SCAN": 3.82, "r²SCAN+rVV10": 3.83, "PBEsol": 3.84, "RPBE": 3.69, "HSE06": 3.8}, {"member": "added HCl: H from atom 68, with 1 bond to Si", "r²SCAN": 3.73, "r²SCAN+rVV10": 3.74, "PBEsol": 3.73, "RPBE": 3.55, "HSE06": 3.71}, {"member": "added HF: H from atom 88, with 1 bond to Si", "r²SCAN": 3.87, "r²SCAN+rVV10": 3.87, "PBEsol": 3.86, "RPBE": 3.71, "HSE06": 3.84}], "agreement": {"margin": 0.1, "all methods": {"on_each_member's_sign": {"agree": 3, "disagree": 0}, "on_each_pair's_order": {"agree": 1, "disagree": 0, "too_close_to_tell": 2}}, "r²SCAN+rVV10 against r²SCAN": {"on_each_member's_sign": {"agree": 3, "disagree": 0}, "on_each_pair's_order": {"agree": 1, "disagree": 0, "too_close_to_tell": 2}, "mean_difference": 0.00667, "mean_absolute_difference_as_percent_of_the_mean_size": 0.2, "mean_absolute_difference_in_changes_between_members_as_percent_of_their_mean_size": null}, "PBEsol against r²SCAN": {"on_each_member's_sign": {"agree": 3, "disagree": 0}, "on_each_pair's_order": {"agree": 1, "disagree": 0, "too_close_to_tell": 2}, "mean_difference": 0.00333, "mean_absolute_difference_as_percent_of_the_mean_size": 0.3, "mean_absolute_difference_in_changes_between_members_as_percent_of_their_mean_size": null}, "RPBE against r²SCAN": {"on_each_member's_sign": {"agree": 3, "disagree": 0}, "on_each_pair's_order": {"agree": 1, "disagree": 0, "too_close_to_tell": 2}, "mean_difference": -0.157, "mean_absolute_difference_as_percent_of_the_mean_size": 4.1, "mean_absolute_difference_in_changes_between_members_as_percent_of_their_mean_size": null}, "HSE06 against r²SCAN": {"on_each_member's_sign": {"agree": 3, "disagree": 0}, "on_each_pair's_order": {"agree": 1, "disagree": 0, "too_close_to_tell": 2}, "mean_difference": -0.0233, "mean_absolute_difference_as_percent_of_the_mean_size": 0.6, "mean_absolute_difference_in_changes_between_members_as_percent_of_their_mean_size": null}}}]}